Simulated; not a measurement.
{"formula": "CoNi4Ru", "space_group": "C2/m", "property": "relaxed structure and formation energy", "method": {"name": "r²SCAN", "program": "dft", "known_error": "On magnetic metals in our tests, it missed measured formation enthalpies by 0.08 eV per atom and volumes by 2% on average. Its competing phases and elements may have used any of our builds. Put on one zero, their energies agreed within 0.13 meV per atom in nine of ten, but about one magnetic run in fifty ended in another state."}, "notes": ["A learned potential took the relaxation's first steps, and DFT finished it. No distortion of lower symmetry was looked for, except any that an order of spins or orbitals brings, so the crystal may be unstable against one.", "The hull is built from a list of measured and predicted phases of these elements, in the same method. Most of those were relaxed by a learned potential and then loosely by DFT, which in a few left the potential's cell as it was.", "In our tests the cohesive energies of 22 transition metals missed by 0.4 eV per atom on average, and a compound carries its elements' errors in proportion.", "The states at the Fermi level are averaged over about 0.1 eV.", "A label such as Ni1 counts that element's sites, in the structure's order.", "The formation energy is relative to ferromagnetic fcc Co (lower in r²SCAN than its usual form), ferromagnetic fcc Ni and hcp Ru.", "Our list of phases has no other structure of this formula, so none was compared.", "r²SCAN puts the magnetic metals Cr, Fe and Co too low in energy beside many of their compounds, so one that has been made can seem unstable, most of all where that element is among its competing phases. In our tests, the formation energies of CoSb, Co₂P, Zr₂Co, HfCo₂, FeGe, FeSi and Cr₃Si lay about 0.1 to 0.2 eV per atom above measured ones, but those of Pt's alloys with Cr or Fe (CrPt₃, FePt, FePt₃ and Fe₃Pt) lay about as far below.", "The calculation leaves out spin–orbit coupling, which is strong on Ru, and can change or remove the moments, and with them the order and any gap.", "r²SCAN can give a metal moments that are too large, or that the real one lacks, and can choose the wrong order."], "values": {"formation_energy_eV_per_atom": 0.057, "energy_above_hull_meV_per_atom": 65, "cohesive_energy_eV_per_atom": 4.88, "band_gap_eV": 0.0, "states_at_fermi_level_per_eV_per_atom": 0.68, "unenhanced_sommerfeld_coefficient_mJ_per_K2_per_mol_of_atoms": 1.6, "density_g_per_cm3": 9.71, "volume_Å3_per_atom": 11.25, "magnetic_order": "ferromagnetic", "kind_of_order_is_decided_in_this_method": true, "net_moment_μB_per_formula_unit": 6.45, "dimensions_of_bonding": 3, "is_polar": false, "nearest_neighbours_Å": {"Ni–Ni": 2.46, "Co–Ni": 2.48, "Co–Ru": 2.51}, "neighbours": {"Co": "10 Ni (2 at 2.48, 4 at 2.50 and 4 at 2.52 Å) and 2 Ru at 2.51 Å [cuboctahedron]", "Ni1": "7 Ni at 2.46 to 2.56 Å, 3 Co (1 at 2.48 and 2 at 2.52 Å) and 2 Ru at 2.54 Å [cuboctahedron]", "Ni2": "7 Ni (1 at 2.46, 3 at 2.51 and 3 at 2.56 Å), 2 Co at 2.50 Å and 3 Ru (1 at 2.52 and 2 at 2.53 Å) [cuboctahedron]", "Ru": "2 Co at 2.51 Å and 10 Ni (2 at 2.52, 4 at 2.53 and 4 at 2.54 Å) [cuboctahedron]"}, "shortest_distances_of_other_pairs_Å": {"Co–Co": 3.58, "Ru–Ru": 3.58}, "lowest_mixture_of_other_formulas": [{"formula": "CoNi8", "space_group": "I4/mmm", "share_of_atoms": 0.643, "formation_energy_eV_per_atom": -0.007, "structure_is_from": "Alexandria"}, {"formula": "CoNi", "space_group": "Pmma", "share_of_atoms": 0.191, "formation_energy_eV_per_atom": -0.024, "structure_is_from": "our own calculations"}, {"formula": "Ru", "share_of_atoms": 0.167}], "energy_above_that_mixture_meV_per_atom": 65}, "structure": {"cell": {"a": 7.913, "b": 3.585, "c": 5.018, "beta": 108.52}, "sites": [["Co", "2a", 0, 0, 0], ["Ni", "4i", 0.3299, 0, 0.1608], ["Ni", "4i", 0.3353, 0, 0.673], ["Ru", "2c", 0, 0, 0.5]], "relaxed_in": "r²SCAN", "before_relaxation": {"source": "a calculated one from the Alexandria database", "space_group": "C2/m", "cell": {"a": 7.997, "b": 3.598, "c": 5.063, "beta": 108.88}, "sites": [["Co", "2a", 0, 0, 0], ["Ni", "4i", 0.3318, 0, 0.1623], ["Ni", "4i", 0.3345, 0, 0.6704], ["Ru", "2c", 0, 0, 0.5]]}}, "run_times": {"relaxation_and_ground_state": ["The learned potential PET-OMat, first guess at the structure, which DFT may not use (6 atoms): 9 s on 4 vCPUs (AMD EPYC).", "r²SCAN single point, 11 runs (6 atoms): from 6 s (135 k-points, spin-polarised) to 48 s (672 k-points, spin-polarised, light settings) on 4 vCPUs, summing to 4.3 min.", "r²SCAN single point, 18 runs (spin-polarised): from 9 s (12 atoms, 336 k-points, light settings) to 56 s (12 atoms, 700 k-points) on 16 vCPUs, summing to 5.6 min.", "r²SCAN relaxation, 2 runs (spin-polarised): 13 s (6 atoms, 576 k-points, 5 steps) and 26 s (12 atoms, 288 k-points, 6 steps) on 16 vCPUs.", "r²SCAN single point with band energies, 2 runs (6 atoms, 1,470 k-points, bands at 430 k-points, spin-polarised): 38 to 41 s each on 16 vCPUs (Intel Xeon).", "Together these used 2.3 vCPU-hours."]}}